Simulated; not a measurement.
{"formula": "TiAl3", "space_group": "I4/mmm", "property": "surface energy and work function", "of": {"face": "(1 0 1)", "terminations": ["half a plane of Al, with Al at 0.47 Å, Al at 0.94 Å, Al at 1.42 Å and Ti at 1.91 Å beneath it as cut", "half a plane of Al, with Al at 0.47 Å and Ti at 0.97 Å beneath it as cut"]}, "method": {"name": "r²SCAN on a slab", "program": "dft", "known_error": "In our r²SCAN tests, work functions were 0.2 eV too low on average and up to 0.7 (37 faces of 16 crystals), and five elements' mean surface energies within 21% of measurement; compounds' are untested."}, "notes": ["The surface stress is rough: in our test on one face of a metal, it went from 0.8 to 1.9 N/m with the mesh and the thickness.", "The cut leaves half of one plane on each side, and a face that ends in a whole plane can have very different values.", "The cut breaks 30.3 Al–Al (2.74 to 2.84 Å) and 24.3 Ti–Al (2.74 to 2.91 Å) bonds per nm², for the two new faces together.", "The slab's two sides differ, so its energy and stress are their means, and any pair of numbers is in the order of the terminations.", "The slab is bare and stoichiometric. A learned potential (PET-OMat) chose its cut and starting positions, from which r²SCAN relaxed it, with its middle held. A reconstruction may have been missed, and no other thickness was tried.", "The remaining notes are on the crystal's structure and ground state.", "A crystal with this formula and space group has been made, but this one began from another, predicted structure, and needn't have the same arrangement of atoms."], "structure": {"cell": {"a": 3.876, "c": 16.557}, "sites": [["Ti", "4e", 0, 0, 0.1192], ["Al", "4c", 0, 0.5, 0], ["Al", "4d", 0, 0.5, 0.25], ["Al", "4e", 0, 0, 0.375]], "relaxed_in": "r²SCAN", "starting_structure": "a calculated one from the Alexandria database", "slab": {"atoms": 48, "thickness_A": 11.3, "surface_cell": {"a": 7.75, "b": 8.72, "gamma": 102.8}}}, "values": {"mean_surface_energy_J_per_m2": 1.89, "work_function_eV": [4.36, 4.36], "mean_tensile_surface_stress_averaged_over_directions_N_per_m": 2.1, "outer_atoms_move_out_from_slab_middle_A": [{"Al": -0.09}, {"Al": -0.11}]}, "ground_state": {"method": "r²SCAN", "program": "dft", "energy_above_hull_meV_per_atom": 0, "magnetic_order": "none"}, "notes_on_the_results": {"notes": ["Another cut of this face gives 1.95 J/m², as the mean of its two sides.", "Another cut of this face gives 1.94 J/m²."]}, "run_times": {"this_property": ["The learned potential PET-OMat, first guess at the structure, which DFT may not use (8 atoms): 9 s on 4 vCPUs (AMD EPYC).", "The learned potential PET-OMat, screening and relaxations of candidate slabs, 3 runs (at most 112 atoms): from 30 s (1 face) to 2.3 min (14 faces) on 16 vCPUs, summing to 3.4 min.", "r²SCAN relaxation in a fixed cell, 5 runs (cell with vacuum): from 12 s (16 atoms, 100 k-points, 5 steps) to 59 s (48 atoms, 25 k-points, 6 steps) on 16 vCPUs (AMD EPYC), summing to 3.0 min.", "r²SCAN single point, 7 runs: from 17 s (16 atoms, 1,008 k-points) to 69 s (48 atoms, 49 k-points, cell with vacuum) on 16 vCPUs (AMD EPYC), summing to 4.4 min.", "r²SCAN single point, 3 runs: from 29 s (16 atoms, 196 k-points, cell with vacuum) to 55 s (8 atoms, 1,764 k-points) on 4 vCPUs (AMD EPYC), summing to 1.9 min.", "Together these used 3.0 vCPU-hours.", "These runs were for 5 cuts of its faces together."]}}